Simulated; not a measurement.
{"material": "amorphous Ti₀.₉Nd₀.₁O₁.₉₅ on InGaAs₂", "family": "amorphous insulators on silicon, germanium and other cubic channels", "design": {"channel": "InGaAs2", "host": "Ti", "guest": "Nd", "share": 0.1, "nitrogen": 0}, "what": "one periodic stack of amorphous Ti₀.₉Nd₀.₁O₁.₉₅ and InGaAs₂(001), with two interfaces", "formula": "Ga24In24Nd4Ti40As40O98", "method": "A stack is periodic, with two abrupt interfaces on InGaAs₂(001), and has no native oxide, interlayer, hydrogen or fixed charge. Both of the channel's faces end in Ga and In. The insulator has just enough extra anions to take the electrons of the faces' cut bonds. The channel is an unstrained, ordered cell of eight atoms, and not a random alloy. The insulator was melted and quenched between the faces by the learned potential PET-MAD, with every mass set to 25 u, under restraints that keep the channel whole, its back bonds free of anions, the anions apart and the film unpolarised. Then r²SCAN relaxed it for up to about eight steps at one k-point, with the channel's inner planes held, and lined up the two sides by the potentials at their atoms. The insulator's edges are medians over 6 cells of the glass alone, which PET-MAD quenched and r²SCAN relaxed. They are from PBE0 with 1/ε∞ of exact exchange, in one snapshot of PET-MAD's zero-point and 300 K vibrations. The channel's edges are HSE06's at r²SCAN's lattice, with the valence edge raised as spin–orbit coupling raises r²SCAN's. The code is our DFT code, but for the channel's lattice and spin–orbit shift and the glass's ε∞, which are VASP's.", "check_against_measurements": {"summary": "This method failed its check, against internal photoemission from one group on 12 channels and photoemission from seven groups on silicon. Between channels, a change in the insulator's conduction edge over the channel's valence edge was 0.68 eV off (root mean square), where 0.5 was allowed and predicting no change gives 0.70. A change of insulator was 0.69 eV off for electrons, against 0.64, and 0.87 for holes, against 0.92. Without silica, both were about twice as far off as predicting no change. Against internal photoemission, the conduction edges of insulators other than silica lay 0.5 eV too low on silicon, on average, and 0.5 eV too high on germanium. Barriers for holes were 0.7 eV too high on average, and Al₂O₃'s and HfO₂'s on silicon 0.9 to 2.3 eV too high. Nine of the alloy channels weren't compared, SiGe among them. The channel's gap, which the barrier for electrons subtracts, is unchecked, as are the density, the permittivity and the bonds.", "properties": {}}, "known_limit": "Where our DFT code holds a lanthanide's 4f shell in the core, it uses pslibrary's PAW files with an added f projector. That projector was set by agreement with VASP, so a repeat in VASP isn't wholly independent.", "caveats": ["The potential feels no long-range field, and it sets where the ions near the interface end up, and so the interface's dipole. Melting eight pairs again in r²SCAN moved their mean barriers by up to 0.7 eV, and the standard errors leave that out.", "A stack has a gap if r²SCAN gives it over 0.3 eV at its one k-point. The others are averaged in, and the mean is unsound if they are the majority.", "The learned potential treated Nd as La. DFT has Nd with its 4f shell in the core, so the edges leave out any 4f levels.", "By our own rule, a cell is partly crystallised if its cations' strongest Bragg peak is over half a perfect crystal's. Glassy ones have 0.15 to 0.4 of it, and some lie between.", "The hybrid's gaps of these glasses can miss those of real films by about 2 eV either way. Silica's is 9.9 eV against a measured 8.9 (Afanas'ev and Stesmans, 2000)."], "this_stack": {"electron_barrier_ev": 1.362, "hole_barrier_ev": 2.654, "r2scan_gap_at_one_k_point_ev": 1.402}, "mean_of_all_stacks": {"electron_barrier_ev": 1.483, "hole_barrier_ev": 2.534, "percent_with_a_gap": 100.0}, "partly_crystallised": false, "strongest_bragg_peak_of_the_cations": 0.223, "mean_atom_of_the_channel_faces": {"bonds_to_insulator_anions": 2.188, "bonds_to_insulator_cations": 0.188, "bonds_along_the_face": 0.0, "share_with_under_four_bonds": 0.0}, "largest_force_left_ev_angstrom": 0.12, "quench_ps": 13.8, "structure_from_learned_potential": {"lattice_angstrom": [[11.782, 0.0, 0.0], [0.0, 11.782, 0.0], [0.0, 0.0, 30.939]], "sites_fractional": [["Ga", 0.0162, 0.0239, 0.4688], ["In", 0.2378, 0.2377, 0.4924], ["Ga", 0.0547, 0.5204, 0.4809], ["In", 0.2521, 0.7493, 0.4836], ["Ga", 0.5117, 0.0005, 0.4668], ["In", 0.7091, 0.2195, 0.4805], ["Ga", 0.5099, 0.5271, 0.4757], ["In", 0.732, 0.7279, 0.4805], ["As", 0.1335, 0.3714, 0.4325], ["As", 0.3776, 0.132, 0.432], ["As", 0.1199, 0.8738, 0.4312], ["As", 0.3871, 0.6422, 0.4276], ["As", 0.6099, 0.3746, 0.4315], ["As", 0.8813, 0.1431, 0.4294], ["As", 0.6302, 0.8704, 0.4255], ["As", 0.9016, 0.6288, 0.4361], ["Ga", 0.0045, 0.2608, 0.3819], ["In", 0.2531, 0.0027, 0.3821], ["Ga", 0.9985, 0.7501, 0.3827], ["In", 0.2567, 0.5047, 0.3823], ["Ga", 0.4979, 0.252, 0.3825], ["In", 0.7578, 0.006, 0.3805], ["Ga", 0.505, 0.7563, 0.3794], ["In", 0.7574, 0.501, 0.3861], ["As", 0.1151, 0.125, 0.3332], ["As", 0.385, 0.375, 0.3332], ["As", 0.1151, 0.625, 0.3332], ["As", 0.385, 0.875, 0.3332], ["As", 0.6151, 0.125, 0.3332], ["As", 0.885, 0.375, 0.3332], ["As", 0.6151, 0.625, 0.3332], ["As", 0.885, 0.875, 0.3332], ["Ga", 0.0, 0.0, 0.2856], ["In", 0.25, 0.25, 0.2856], ["Ga", 0.0, 0.5, 0.2856], ["In", 0.25, 0.75, 0.2856], ["Ga", 0.5, 0.0, 0.2856], ["In", 0.75, 0.25, 0.2856], ["Ga", 0.5, 0.5, 0.2856], ["In", 0.75, 0.75, 0.2856], ["As", 0.1151, 0.375, 0.238], ["As", 0.385, 0.125, 0.238], ["As", 0.1151, 0.875, 0.238], ["As", 0.385, 0.625, 0.238], ["As", 0.6151, 0.375, 0.238], ["As", 0.885, 0.125, 0.238], ["As", 0.6151, 0.875, 0.238], ["As", 0.885, 0.625, 0.238], ["Ga", 0.0, 0.25, 0.1904], ["In", 0.25, 0.0, 0.1904], ["Ga", 0.0, 0.75, 0.1904], ["In", 0.25, 0.5, 0.1904], ["Ga", 0.5, 0.25, 0.1904], ["In", 0.75, 0.0, 0.1904], ["Ga", 0.5, 0.75, 0.1904], ["In", 0.75, 0.5, 0.1904], ["As", 0.1151, 0.125, 0.1428], ["As", 0.385, 0.375, 0.1428], ["As", 0.1151, 0.625, 0.1428], ["As", 0.385, 0.875, 0.1428], ["As", 0.6151, 0.125, 0.1428], ["As", 0.885, 0.375, 0.1428], ["As", 0.6151, 0.625, 0.1428], ["As", 0.885, 0.875, 0.1428], ["Ga", 0.0015, 0.9994, 0.0919], ["In", 0.2525, 0.2433, 0.0928], ["Ga", 0.0029, 0.5031, 0.094], ["In", 0.2454, 0.7531, 0.0931], ["Ga", 0.4938, 0.0053, 0.0963], ["In", 0.75, 0.2499, 0.0952], ["Ga", 0.5015, 0.5024, 0.0959], ["In", 0.7581, 0.7453, 0.0932], ["As", 0.1186, 0.3772, 0.0468], ["As", 0.3835, 0.1183, 0.0409], ["As", 0.1255, 0.8856, 0.0406], ["As", 0.3807, 0.6177, 0.0483], ["As", 0.6211, 0.3818, 0.0481], ["As", 0.8821, 0.1302, 0.0425], ["As", 0.6247, 0.8929, 0.0548], ["As", 0.898, 0.6249, 0.041], ["Ga", 0.9907, 0.27, 0.9991], ["In", 0.2772, 0.9755, 0.981], ["Ga", 0.0384, 0.7393, 0.994], ["In", 0.2797, 0.4642, 0.9978], ["Ga", 0.5017, 0.2621, 0.001], ["In", 0.7099, 0.0466, 0.9988], ["Ga", 0.5059, 0.7594, 0.016], ["In", 0.7813, 0.4704, 0.9984], ["O", 0.5334, 0.5457, 0.8973], ["Ti", 0.1832, 0.7868, 0.5948], ["O", 0.2917, 0.7809, 0.837], ["O", 0.6262, 0.6026, 0.4985], ["Ti", 0.3629, 0.0583, 0.8784], ["O", 0.3985, 0.4675, 0.5127], ["Ti", 0.6303, 0.6448, 0.9309], ["Ti", 0.1525, 0.954, 0.6882], ["Ti", 0.106, 0.3946, 0.7281], ["O", 0.4719, 0.5189, 0.7619], ["O", 0.8297, 0.2059, 0.7946], ["O", 0.9815, 0.2515, 0.8806], ["O", 0.1187, 0.1037, 0.5092], ["O", 0.5668, 0.8214, 0.5792], ["Ti", 0.5299, 0.9102, 0.9332], ["O", 0.1948, 0.8809, 0.9299], ["Ti", 0.4198, 0.449, 0.7143], ["O", 0.0222, 0.3014, 0.7671], ["O", 0.215, 0.889, 0.6377], ["Nd", 0.5272, 0.1627, 0.5735], ["O", 0.671, 0.9398, 0.9489], ["O", 0.7349, 0.2714, 0.7146], ["O", 0.0539, 0.1299, 0.8168], ["O", 0.0548, 0.4715, 0.6164], ["Ti", 0.0223, 0.6891, 0.7035], ["O", 0.7356, 0.6619, 0.7836], ["Ti", 0.078, 0.8674, 0.896], ["Ti", 0.4409, 0.7469, 0.7105], ["Ti", 0.7093, 0.0968, 0.6545], ["O", 0.4344, 0.9123, 0.8781], ["O", 0.3435, 0.6814, 0.914], ["Ti", 0.4263, 0.8371, 0.5541], ["Ti", 0.261, 0.2927, 0.5936], ["O", 0.2781, 0.0254, 0.8294], ["Ti", 0.1228, 0.555, 0.8245], ["Ti", 0.0056, 0.0861, 0.5536], ["O", 0.4437, 0.1823, 0.8667], ["O", 0.8429, 0.447, 0.7715], ["O", 0.4014, 0.3472, 0.9684], ["O", 0.9911, 0.9902, 0.6014], ["O", 0.4102, 0.9784, 0.5898], ["O", 0.44, 0.892, 0.5019], ["O", 0.5895, 0.0963, 0.5036], ["Ti", 0.4179, 0.7547, 0.8699], ["O", 0.0378, 0.5252, 0.7058], ["O", 0.5405, 0.0818, 0.6535], ["Ti", 0.582, 0.1674, 0.907], ["O", 0.6201, 0.1902, 0.9689], ["O", 0.9685, 0.4674, 0.5257], ["O", 0.7037, 0.0395, 0.5973], ["Ti", 0.018, 0.3802, 0.5678], ["O", 0.8665, 0.3914, 0.6034], ["Ti", 0.5774, 0.6179, 0.787], ["Nd", 0.7653, 0.8184, 0.727], ["O", 0.2555, 0.0947, 0.9208], ["O", 0.6671, 0.2618, 0.6287], ["Ti", 0.931, 0.4094, 0.9021], ["O", 0.1576, 0.2764, 0.6914], ["O", 0.7058, 0.4927, 0.9391], ["Nd", 0.3639, 0.3827, 0.8903], ["O", 0.931, 0.2263, 0.5536], ["O", 0.157, 0.6527, 0.974], ["O", 0.1797, 0.6973, 0.6905], ["Ti", 0.4164, 0.9918, 0.6487], ["O", 0.0841, 0.2016, 0.9597], ["O", 0.1583, 0.4495, 0.7829], ["O", 0.8645, 0.1692, 0.6397], ["O", 0.2291, 0.4695, 0.9336], ["O", 0.8604, 0.9028, 0.7878], ["O", 0.6124, 0.672, 0.9868], ["Ti", 0.2938, 0.2014, 0.7004], ["O", 0.8988, 0.356, 0.962], ["O", 0.2439, 0.5385, 0.8563], ["O", 0.0331, 0.766, 0.5892], ["O", 0.1958, 0.2645, 0.863], ["O", 0.158, 0.3455, 0.5434], ["O", 0.014, 0.8532, 0.6804], ["Ti", 0.9353, 0.4888, 0.6555], ["O", 0.3984, 0.2956, 0.7226], ["O", 0.3326, 0.2172, 0.638], ["O", 0.9285, 0.6372, 0.8327], ["O", 0.6976, 0.1099, 0.8807], ["Ti", 0.9159, 0.6913, 0.8966], ["O", 0.7973, 0.833, 0.6268], ["O", 0.0311, 0.4388, 0.8517], ["Ti", 0.9623, 0.7976, 0.8079], ["O", 0.9606, 0.5503, 0.9209], ["O", 0.7665, 0.6794, 0.9028], ["O", 0.2475, 0.8377, 0.5457], ["Ti", 0.1103, 0.158, 0.9069], ["O", 0.2353, 0.1582, 0.7564], ["Ti", 0.0174, 0.2085, 0.659], ["Ti", 0.6517, 0.4489, 0.8847], ["Ti", 0.859, 0.2993, 0.7532], ["Ti", 0.1714, 0.056, 0.7899], ["O", 0.9765, 0.7932, 0.9414], ["Ti", 0.0721, 0.2923, 0.8291], ["Ti", 0.8048, 0.544, 0.8124], ["O", 0.7676, 0.8312, 0.533], ["O", 0.5558, 0.7677, 0.907], ["Ti", 0.219, 0.8051, 0.7887], ["O", 0.4754, 0.0589, 0.93], ["O", 0.9324, 0.7285, 0.748], ["O", 0.065, 0.0763, 0.6847], ["O", 0.3922, 0.6782, 0.5453], ["O", 0.3016, 0.0391, 0.6882], ["O", 0.0315, 0.0241, 0.8973], ["O", 0.342, 0.7856, 0.7509], ["Ti", 0.9503, 0.8546, 0.6248], ["O", 0.8114, 0.4358, 0.8664], ["O", 0.5033, 0.6971, 0.8248], ["Ti", 0.2032, 0.6228, 0.9184], ["O", 0.1818, 0.5922, 0.5102], ["O", 0.1647, 0.9304, 0.748], ["O", 0.9251, 0.0046, 0.5179], ["O", 0.544, 0.4331, 0.6808], ["O", 0.3978, 0.6137, 0.6808], ["O", 0.0919, 0.8862, 0.8231], ["O", 0.3118, 0.4396, 0.5975], ["O", 0.6479, 0.5045, 0.8244], ["Ti", 0.7074, 0.8803, 0.5807], ["Ti", 0.6813, 0.3685, 0.6742], ["O", 0.9585, 0.337, 0.6902], ["O", 0.9166, 0.8366, 0.865], ["O", 0.6991, 0.2644, 0.5455], ["O", 0.5768, 0.3233, 0.8937], ["O", 0.7433, 0.9986, 0.6936], ["O", 0.2555, 0.4634, 0.7005], ["O", 0.5775, 0.727, 0.7359], ["O", 0.0979, 0.2311, 0.6099], ["O", 0.433, 0.8651, 0.9781], ["Nd", 0.8696, 0.0595, 0.8441], ["Ti", 0.3102, 0.545, 0.5489], ["O", 0.3428, 0.2244, 0.5497], ["Ti", 0.2517, 0.5865, 0.6628], ["O", 0.0983, 0.699, 0.8814], ["O", 0.2399, 0.645, 0.6062], ["O", 0.4615, 0.858, 0.6712], ["Ti", 0.803, 0.2602, 0.5897], ["O", 0.9284, 0.6532, 0.6595], ["O", 0.7806, 0.4821, 0.6708], ["O", 0.1207, 0.6872, 0.7857]]}, "structure_after_r2scan": {"lattice_angstrom": [[11.782, 0.0, 0.0], [0.0, 11.782, 0.0], [0.0, 0.0, 30.939]], "sites_fractional": [["Ga", 0.0166, 0.0226, 0.4698], ["In", 0.2423, 0.2383, 0.4935], ["Ga", 0.0489, 0.5184, 0.4801], ["In", 0.256, 0.7473, 0.4828], ["Ga", 0.5057, 0.9973, 0.4652], ["In", 0.7048, 0.2102, 0.4785], ["Ga", 0.5071, 0.5231, 0.4764], ["In", 0.7275, 0.7247, 0.4812], ["As", 0.1296, 0.3676, 0.4334], ["As", 0.3757, 0.133, 0.4314], ["As", 0.1178, 0.8708, 0.4324], ["As", 0.3868, 0.638, 0.4269], ["As", 0.6079, 0.3706, 0.4316], ["As", 0.8813, 0.1396, 0.4297], ["As", 0.6269, 0.8667, 0.4256], ["As", 0.8985, 0.6286, 0.4362], ["Ga", 0.0036, 0.2584, 0.3819], ["In", 0.2501, 0.0003, 0.3827], ["Ga", 0.9978, 0.7493, 0.3826], ["In", 0.2535, 0.5009, 0.3829], ["Ga", 0.4973, 0.2507, 0.3818], ["In", 0.7561, 0.003, 0.381], ["Ga", 0.5031, 0.7536, 0.379], ["In", 0.7553, 0.4989, 0.3866], ["As", 0.1151, 0.125, 0.3332], ["As", 0.385, 0.375, 0.3332], ["As", 0.1151, 0.625, 0.3332], ["As", 0.385, 0.875, 0.3332], ["As", 0.6151, 0.125, 0.3332], ["As", 0.885, 0.375, 0.3332], ["As", 0.6151, 0.625, 0.3332], ["As", 0.885, 0.875, 0.3332], ["Ga", 0.0, 0.0, 0.2856], ["In", 0.25, 0.25, 0.2856], ["Ga", 0.0, 0.5, 0.2856], ["In", 0.25, 0.75, 0.2856], ["Ga", 0.5, 0.0, 0.2856], ["In", 0.75, 0.25, 0.2856], ["Ga", 0.5, 0.5, 0.2856], ["In", 0.75, 0.75, 0.2856], ["As", 0.1151, 0.375, 0.238], ["As", 0.385, 0.125, 0.238], ["As", 0.1151, 0.875, 0.238], ["As", 0.385, 0.625, 0.238], ["As", 0.6151, 0.375, 0.238], ["As", 0.885, 0.125, 0.238], ["As", 0.6151, 0.875, 0.238], ["As", 0.885, 0.625, 0.238], ["Ga", 0.0, 0.25, 0.1904], ["In", 0.25, 0.0, 0.1904], ["Ga", 0.0, 0.75, 0.1904], ["In", 0.25, 0.5, 0.1904], ["Ga", 0.5, 0.25, 0.1904], ["In", 0.75, 0.0, 0.1904], ["Ga", 0.5, 0.75, 0.1904], ["In", 0.75, 0.5, 0.1904], ["As", 0.1151, 0.125, 0.1428], ["As", 0.385, 0.375, 0.1428], ["As", 0.1151, 0.625, 0.1428], ["As", 0.385, 0.875, 0.1428], ["As", 0.6151, 0.125, 0.1428], ["As", 0.885, 0.375, 0.1428], ["As", 0.6151, 0.625, 0.1428], ["As", 0.885, 0.875, 0.1428], ["Ga", 1.0, 0.9989, 0.0923], ["In", 0.2513, 0.2437, 0.0926], ["Ga", 0.0017, 0.501, 0.0941], ["In", 0.2437, 0.7537, 0.0939], ["Ga", 0.4938, 0.0054, 0.0964], ["In", 0.749, 0.2501, 0.0943], ["Ga", 0.501, 0.5017, 0.0953], ["In", 0.7569, 0.7449, 0.0935], ["As", 0.1133, 0.3739, 0.0459], ["As", 0.3825, 0.117, 0.0409], ["As", 0.1207, 0.8838, 0.0417], ["As", 0.3745, 0.6144, 0.0485], ["As", 0.6189, 0.3809, 0.0462], ["As", 0.8761, 0.1254, 0.0408], ["As", 0.6199, 0.8882, 0.0543], ["As", 0.8922, 0.6195, 0.0413], ["Ga", 0.9831, 0.2678, 0.9975], ["In", 0.2726, 0.9749, 0.9835], ["Ga", 0.0319, 0.7321, 0.997], ["In", 0.2725, 0.4631, 0.9969], ["Ga", 0.4977, 0.2604, 0.9997], ["In", 0.6998, 0.04, 0.9978], ["Ga", 0.4956, 0.758, 0.0162], ["In", 0.7797, 0.4662, 0.995], ["O", 0.5201, 0.5385, 0.8953], ["Ti", 0.1779, 0.7735, 0.595], ["O", 0.2866, 0.7733, 0.8268], ["O", 0.6262, 0.5952, 0.499], ["Ti", 0.349, 0.0525, 0.8783], ["O", 0.397, 0.4567, 0.5131], ["Ti", 0.6183, 0.64, 0.9294], ["Ti", 0.15, 0.9349, 0.6848], ["Ti", 0.0907, 0.3655, 0.726], ["O", 0.4515, 0.514, 0.7584], ["O", 0.8145, 0.1643, 0.788], ["O", 0.9701, 0.2397, 0.8768], ["O", 0.1231, 0.1028, 0.5085], ["O", 0.5584, 0.8072, 0.5769], ["Ti", 0.5183, 0.8999, 0.9311], ["O", 0.1803, 0.8757, 0.9378], ["Ti", 0.3982, 0.4298, 0.7137], ["O", 0.9992, 0.2827, 0.7665], ["O", 0.2268, 0.8678, 0.6383], ["Nd", 0.5309, 0.1453, 0.5727], ["O", 0.6575, 0.9331, 0.9476], ["O", 0.7216, 0.2192, 0.7054], ["O", 0.0399, 0.1076, 0.8149], ["O", 0.0585, 0.4496, 0.6225], ["Ti", 0.0131, 0.6601, 0.6986], ["O", 0.7262, 0.6323, 0.7736], ["Ti", 0.0588, 0.8575, 0.9071], ["Ti", 0.4315, 0.7104, 0.7009], ["Ti", 0.6997, 0.0847, 0.6581], ["O", 0.4192, 0.9053, 0.8756], ["O", 0.3284, 0.6837, 0.9088], ["Ti", 0.42, 0.8307, 0.5517], ["Ti", 0.2582, 0.2793, 0.5954], ["O", 0.2529, 0.0151, 0.8327], ["Ti", 0.1391, 0.5123, 0.8171], ["Ti", 0.0176, 0.0866, 0.5546], ["O", 0.43, 0.1766, 0.8661], ["O", 0.8063, 0.405, 0.7708], ["O", 0.3942, 0.3431, 0.9673], ["O", 0.0071, 0.984, 0.602], ["O", 0.4107, 0.9737, 0.5885], ["O", 0.4295, 0.8913, 0.5001], ["O", 0.5839, 0.09, 0.5028], ["Ti", 0.4071, 0.7502, 0.8646], ["O", 0.0116, 0.4978, 0.7119], ["O", 0.5334, 0.0682, 0.6555], ["Ti", 0.5737, 0.1581, 0.9058], ["O", 0.612, 0.183, 0.9667], ["O", 0.9714, 0.4727, 0.5285], ["O", 0.6897, 0.0245, 0.598], ["Ti", 0.0161, 0.3777, 0.5686], ["O", 0.864, 0.3826, 0.6034], ["Ti", 0.5635, 0.6069, 0.7818], ["Nd", 0.7547, 0.7966, 0.724], ["O", 0.2463, 0.0857, 0.9223], ["O", 0.6571, 0.251, 0.6238], ["Ti", 0.9256, 0.4007, 0.8976], ["O", 0.1435, 0.2487, 0.6913], ["O", 0.6926, 0.4884, 0.9376], ["Nd", 0.356, 0.3684, 0.8917], ["O", 0.9364, 0.2261, 0.5534], ["O", 0.1489, 0.6458, 0.9743], ["O", 0.1542, 0.65, 0.6734], ["Ti", 0.4132, 0.972, 0.6473], ["O", 0.0762, 0.2003, 0.958], ["O", 0.1663, 0.3909, 0.7822], ["O", 0.8582, 0.1503, 0.6346], ["O", 0.2227, 0.4665, 0.9324], ["O", 0.8268, 0.883, 0.7886], ["O", 0.5956, 0.6702, 0.9841], ["Ti", 0.2843, 0.1834, 0.7031], ["O", 0.8933, 0.3539, 0.9588], ["O", 0.2519, 0.517, 0.8526], ["O", 0.0261, 0.7534, 0.5875], ["O", 0.1854, 0.2483, 0.8633], ["O", 0.1549, 0.3387, 0.5452], ["O", 0.0168, 0.8298, 0.6748], ["Ti", 0.9203, 0.459, 0.6573], ["O", 0.3783, 0.2815, 0.73], ["O", 0.3275, 0.2257, 0.6427], ["O", 0.8976, 0.6334, 0.8311], ["O", 0.6903, 0.1017, 0.8792], ["Ti", 0.9044, 0.6824, 0.892], ["O", 0.7961, 0.8207, 0.6254], ["O", 0.0247, 0.4255, 0.8459], ["Ti", 0.9379, 0.7855, 0.8038], ["O", 0.9564, 0.5427, 0.9154], ["O", 0.7593, 0.6808, 0.9064], ["O", 0.2425, 0.8319, 0.5473], ["Ti", 0.1008, 0.148, 0.9062], ["O", 0.2197, 0.1249, 0.755], ["Ti", 0.0127, 0.1784, 0.6565], ["Ti", 0.638, 0.4419, 0.8838], ["Ti", 0.8418, 0.2639, 0.7493], ["Ti", 0.1541, 0.0227, 0.7895], ["O", 0.9608, 0.7852, 0.9458], ["Ti", 0.0641, 0.2697, 0.8262], ["Ti", 0.7868, 0.5208, 0.8076], ["O", 0.7628, 0.8335, 0.5326], ["O", 0.5444, 0.7604, 0.9024], ["Ti", 0.2091, 0.7686, 0.779], ["O", 0.4664, 0.0506, 0.9276], ["O", 0.9307, 0.7237, 0.7446], ["O", 0.049, 0.0527, 0.6868], ["O", 0.3867, 0.6748, 0.5348], ["O", 0.2958, 0.0304, 0.6826], ["O", 0.018, 0.0156, 0.8979], ["O", 0.3265, 0.7369, 0.7399], ["Ti", 0.9484, 0.8498, 0.6211], ["O", 0.7997, 0.4257, 0.8654], ["O", 0.501, 0.6959, 0.8197], ["Ti", 0.1921, 0.6195, 0.9185], ["O", 0.1811, 0.586, 0.507], ["O", 0.1813, 0.9034, 0.7406], ["O", 0.9322, 0.0041, 0.5207], ["O", 0.5257, 0.3999, 0.6828], ["O", 0.3838, 0.5777, 0.6718], ["O", 0.0736, 0.8633, 0.8035], ["O", 0.2959, 0.4365, 0.5995], ["O", 0.634, 0.4977, 0.823], ["Ti", 0.6992, 0.8696, 0.5813], ["Ti", 0.6622, 0.3386, 0.6731], ["O", 0.9475, 0.3063, 0.6887], ["O", 0.9166, 0.8331, 0.8645], ["O", 0.7016, 0.247, 0.544], ["O", 0.5633, 0.3158, 0.8932], ["O", 0.7358, 0.975, 0.6918], ["O", 0.2361, 0.4401, 0.6973], ["O", 0.5684, 0.7064, 0.7291], ["O", 0.1033, 0.2003, 0.6089], ["O", 0.4239, 0.861, 0.9772], ["Nd", 0.859, 0.0392, 0.8446], ["Ti", 0.3033, 0.5419, 0.5452], ["O", 0.3448, 0.217, 0.5527], ["Ti", 0.2409, 0.5379, 0.6483], ["O", 0.0897, 0.7039, 0.8838], ["O", 0.248, 0.6367, 0.5973], ["O", 0.4545, 0.8326, 0.6664], ["Ti", 0.8029, 0.2477, 0.5881], ["O", 0.9098, 0.6209, 0.6596], ["O", 0.7667, 0.4466, 0.6743], ["O", 0.126, 0.6383, 0.7801]]}, "definitions": "The barrier for holes is the channel's valence edge less the insulator's, and that for electrons is the insulator's conduction edge less the channel's. By our own rule, the glass's valence edge passes over one filled level for every 20 anions, which in oxides usually puts it 0.2 to 0.7 eV under the highest, and with nitrogen can put it further. Its conduction edge passes over up to as many empty levels that are spread over fewer than ten atoms.", "run_times": ["r²SCAN and HSE06 on the channel's crystal in our DFT code (8 atoms): 279 s on 16 vCPUs (AMD EPYC).", "melt, quench and vibrations of the glass with PET-MAD, 6 runs (103 atoms): 1,060 to 2,554 s each on 4 vCPUs (AMD EPYC, Intel Xeon).", "r²SCAN relaxation of the glass in our DFT code, 6 runs (103 atoms): 298 to 1,208 s each on 16 vCPUs (AMD EPYC, Intel Xeon).", "levels of the glass in our DFT code, once with HSE06 and twice with dielectric-dependent PBE0, 6 runs (103 atoms): 319 to 712 s each on 16 vCPUs (AMD EPYC, Intel Xeon).", "melt and quench of the insulator on the channel with PET-MAD, 10 runs (230 atoms): 731 to 1,534 s each on 16 vCPUs (AMD EPYC, Intel Xeon).", "r²SCAN relaxation of the stack in our DFT code, 10 runs (230 atoms): 352 to 694 s each on 16 vCPUs (Intel Xeon)."]}